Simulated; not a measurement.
{"formula": "LiO2", "space_group": "P2_1/c", "property": "Bader charges", "method": {"name": "r²SCAN, with Bader's analysis of the density", "program": "our DFT code", "known_error": "In our tests on over 100 crystals, our DFT code's and VASP's mean charges of an element differed by 0.01 e in the median, and by about 0.3 e at most, in perchlorates, where our DFT code's match a calculation with all the electrons."}, "notes": ["Sites are numbered by element in the order of the structure's list, and are given only where an element's atoms differ by 0.05 e or more.", "A Bader charge is not an oxidation state: in a salt it's usually smaller, and in an alloy it also counts how the atoms share the space.", "Our own script averages the atoms' charges, and gives any maximum of the density on a bond between two like atoms of a non-metal or metalloid to those atoms.", "Electrons between the atoms, as in an electride, count as an atom's unless the density has a maximum there.", "The remaining notes are on the crystal's structure and ground state.", "r²SCAN can give a metal moments that are too large, or that the real one lacks, and can choose the wrong order."], "caution": "The crystal's structure or ground state is in some doubt; see the notes after the results.", "values": {"mean_charges_e": {"Li": 0.9, "O": -0.45}, "charges_of_unlike_sites_e": {"O1": -0.49, "O2": -0.42}, "mean_basin_volumes_Å3": {"Li": 3.1, "O": 14.1}}, "structure": {"cell": {"a": 4.549, "b": 4.818, "c": 6.292, "beta": 114.83}, "sites": [["Li", "4e", 0.2154, 0.1865, 0.2039], ["O", "4e", 0.0945, 0.7232, 0.6543], ["O", "4e", 0.3242, 0.5873, 0.2002]], "relaxed_in": "r²SCAN", "starting_structure": "a guess, made by putting other elements into another crystal's structure, and relaxing or resizing it with learned potentials"}, "ground_state": {"method": "r²SCAN", "program": "our DFT code", "energy_above_hull_meV_per_atom": 78, "magnetic_order": "ferromagnetic", "kind_of_order_is_decided_in_this_method": false}, "notes_on_the_results": {"notes": ["The remaining notes are on the crystal's structure and ground state.", "The crystal's relaxation moved far from the starting structure.", "Another structure of this formula, one from the Materials Project in space group Pnnm, lies 38 meV per atom below the crystal.", "The magnetic order is undecided, since the lowest states are too close to rank with confidence.", "The gap depends on the order: in r²SCAN and on the same k-points, another state, with opposed spins and no net moment, has a gap of 0.31 eV.", "The crystal's O₂ or O₃ groups have unpaired electrons, which r²SCAN spreads into a band. The superoxides of K, Rb and Cs are really insulators (Kováčik et al., 2012, arXiv:1206.1423), and this crystal may well be one too."]}, "run_times": {"this_property": ["Our DFT code, r²SCAN single point with Bader charges (12 atoms, 672 k-points, spin-polarised): 32 s on 16 vCPUs (AMD EPYC)."]}}